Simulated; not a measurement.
{"series": "Core levels after adsorption of the compounds MCl3 on Ru(0001), with a full layer of H in fcc hollows", "what_changes": "the central atom M", "about": "These values are gathered from the members' own records, and the series may have further members that aren't given here. A pair of members is compared in the methods that have both. The methods disagree on it if two put it in opposite orders, each by more than any stated margin, and it's otherwise too close to tell if one is within that margin. Signs are counted likewise. A percentage is null where the mean size is within the margin. Agreement between methods doesn't show that they're right.", "quantities": [{"quantity": "shift of the named atom's line from the free molecule's, in eV", "methods_and_checks": ["Plane-wave PAW DFT in VASP 6.6.1, as the difference of total energies with and without a core hole, corrected on a surface for the hole's periodic images. Each functional takes the same structure, which r²SCAN+rVV10 in our DFT code relaxed, mostly from a learned potential's proposal. Each element's binding energies are tied to one measured line, so the functionals' agreement on their size shows little, and it's their changes between members that test them. The runs have a frozen core, and on our test molecules r²SCAN's 2p shifts of Al, Si, P and S were on average 6 to 7% larger than all-electron PySCF's, by up to 0.6 eV, and some metals' were off by as large a share or more. A small shift whose initial- and final-state parts nearly cancel can be off by a larger one. A member with unlike atoms of an element gives the sort that its note names. Unless the quantity names an element, that atom can be of another element from one member to the next, as the one that binds comes first. Outside metals each face has its own zero, its vacuum level, so a change of binding energy between faces includes that of their potentials, and spectra wouldn't show it as it stands. Members can differ in their site and coverage, and their own records have the known errors."], "members": [{"member": "AlCl3", "note": "2p3/2 of Al in AlCl3, bonded to 3 Cl, and to Ru of the surface; counted from free AlCl3's Al bonded to 3 Cl; its sort is unchecked against measurements", "r²SCAN": -3.97, "RPBE": -3.95, "PBEsol": -3.88}, {"member": "PCl3", "note": "2p3/2 of P in PCl3, bonded to 3 Cl, and to Ru of the surface; counted from free PCl3's P bonded to 3 Cl; its sort is unchecked against measurements", "r²SCAN": -2.42, "RPBE": -2.55, "PBEsol": -2.45}, {"member": "InCl3", "note": "3d5/2 of In in InCl3, bonded to 3 Cl, and to Ru of the surface; counted from free InCl3's In bonded to 3 Cl; its sort is unchecked against measurements", "r²SCAN": -4.18, "RPBE": -4.17, "PBEsol": -4.1}], "agreement": {"margin": 0.1, "all methods": {"on_each_member's_sign": {"agree": 3, "disagree": 0}, "on_each_pair's_order": {"agree": 3, "disagree": 0}}, "RPBE against r²SCAN": {"on_each_member's_sign": {"agree": 3, "disagree": 0}, "on_each_pair's_order": {"agree": 3, "disagree": 0}, "mean_difference": -0.0333, "mean_absolute_difference_as_percent_of_the_mean_size": 1.5, "mean_absolute_difference_in_changes_between_members_as_percent_of_their_mean_size": 8.5}, "PBEsol against r²SCAN": {"on_each_member's_sign": {"agree": 3, "disagree": 0}, "on_each_pair's_order": {"agree": 3, "disagree": 0}, "mean_difference": 0.0467, "mean_absolute_difference_as_percent_of_the_mean_size": 1.9, "mean_absolute_difference_in_changes_between_members_as_percent_of_their_mean_size": 6.8}}}, {"quantity": "Cl 2p3/2 binding energy from the Fermi level, in eV", "methods_and_checks": ["Plane-wave PAW DFT in VASP 6.6.1, as the difference of total energies with and without a core hole, corrected on a surface for the hole's periodic images. Each functional takes the same structure, which r²SCAN+rVV10 in our DFT code relaxed, mostly from a learned potential's proposal. Each element's binding energies are tied to one measured line, so the functionals' agreement on their size shows little, and it's their changes between members that test them. The runs have a frozen core, and on our test molecules r²SCAN's 2p shifts of Al, Si, P and S were on average 6 to 7% larger than all-electron PySCF's, by up to 0.6 eV, and some metals' were off by as large a share or more. A small shift whose initial- and final-state parts nearly cancel can be off by a larger one. A member with unlike atoms of an element gives the sort that its note names. Unless the quantity names an element, that atom can be of another element from one member to the next, as the one that binds comes first. Outside metals each face has its own zero, its vacuum level, so a change of binding energy between faces includes that of their potentials, and spectra wouldn't show it as it stands. Members can differ in their site and coverage, and their own records have the known errors."], "members": [{"member": "AlCl3", "note": "2p3/2 of Cl in AlCl3, bonded to Al; its sort is unchecked against measurements", "r²SCAN": 197.88, "RPBE": 197.92, "PBEsol": 197.92}, {"member": "PCl3", "note": "2p3/2 of Cl in PCl3, bonded to P; its sort is unchecked against measurements", "r²SCAN": 199.4, "RPBE": 199.31, "PBEsol": 199.32}, {"member": "GaCl3", "note": "2p3/2 of Cl in GaCl3, bonded to Ga; its sort is unchecked against measurements", "r²SCAN": 197.57, "RPBE": 197.62, "PBEsol": 197.63}, {"member": "InCl3", "note": "2p3/2 of Cl in InCl3, bonded to In; its sort is unchecked against measurements", "r²SCAN": 197.4, "RPBE": 197.44, "PBEsol": 197.45}], "agreement": {"margin": 0.1, "all methods": {"on_each_member's_sign": {"agree": 4, "disagree": 0}, "on_each_pair's_order": {"agree": 6, "disagree": 0}}, "RPBE against r²SCAN": {"on_each_member's_sign": {"agree": 4, "disagree": 0}, "on_each_pair's_order": {"agree": 6, "disagree": 0}, "mean_difference": 0.01, "mean_absolute_difference_as_percent_of_the_mean_size": 0.0, "mean_absolute_difference_in_changes_between_members_as_percent_of_their_mean_size": 6.7}, "PBEsol against r²SCAN": {"on_each_member's_sign": {"agree": 4, "disagree": 0}, "on_each_pair's_order": {"agree": 6, "disagree": 0}, "mean_difference": 0.0175, "mean_absolute_difference_as_percent_of_the_mean_size": 0.0, "mean_absolute_difference_in_changes_between_members_as_percent_of_their_mean_size": 6.8}}}, {"quantity": "shift from the substrate's own line, of a surface atom that the species has changed, in eV", "methods_and_checks": ["Plane-wave PAW DFT in VASP 6.6.1, as the difference of total energies with and without a core hole, corrected on a surface for the hole's periodic images. Each functional takes the same structure, which r²SCAN+rVV10 in our DFT code relaxed, mostly from a learned potential's proposal. Each element's binding energies are tied to one measured line, so the functionals' agreement on their size shows little, and it's their changes between members that test them. The runs have a frozen core, and on our test molecules r²SCAN's 2p shifts of Al, Si, P and S were on average 6 to 7% larger than all-electron PySCF's, by up to 0.6 eV, and some metals' were off by as large a share or more. A small shift whose initial- and final-state parts nearly cancel can be off by a larger one. A member with unlike atoms of an element gives the sort that its note names. Unless the quantity names an element, that atom can be of another element from one member to the next, as the one that binds comes first. Outside metals each face has its own zero, its vacuum level, so a change of binding energy between faces includes that of their potentials, and spectra wouldn't show it as it stands. Members can differ in their site and coverage, and their own records have the known errors."], "members": [{"member": "AlCl3", "note": "3d5/2 of surface Ru bonded to 3 H and 9 Ru, and to Al of the species; its sort is unchecked against measurements", "r²SCAN": -0.22, "RPBE": -0.21, "PBEsol": -0.26}, {"member": "PCl3", "note": "3d5/2 of surface Ru bonded to 3 H and 9 Ru, and to P of the species; its sort is unchecked against measurements", "r²SCAN": 0.03, "RPBE": 0.01, "PBEsol": -0.03}, {"member": "GaCl3", "note": "3d5/2 of surface Ru bonded to 3 H and 9 Ru, and to Ga of the species; its sort is unchecked against measurements", "r²SCAN": -0.23, "RPBE": -0.22, "PBEsol": -0.25}, {"member": "InCl3", "note": "3d5/2 of surface Ru bonded to 3 H and 9 Ru, and to In of the species; its sort is unchecked against measurements", "r²SCAN": -0.24, "RPBE": -0.23, "PBEsol": -0.26}], "agreement": {"margin": 0.1, "all methods": {"on_each_member's_sign": {"agree": 3, "disagree": 0, "too_close_to_tell": 1}, "on_each_pair's_order": {"agree": 3, "disagree": 0, "too_close_to_tell": 3}}, "RPBE against r²SCAN": {"on_each_member's_sign": {"agree": 3, "disagree": 0, "too_close_to_tell": 1}, "on_each_pair's_order": {"agree": 3, "disagree": 0, "too_close_to_tell": 3}, "mean_difference": 0.0025, "mean_absolute_difference_as_percent_of_the_mean_size": 6.9, "mean_absolute_difference_in_changes_between_members_as_percent_of_their_mean_size": 11.0}, "PBEsol against r²SCAN": {"on_each_member's_sign": {"agree": 3, "disagree": 0, "too_close_to_tell": 1}, "on_each_pair's_order": {"agree": 3, "disagree": 0, "too_close_to_tell": 3}, "mean_difference": -0.035, "mean_absolute_difference_as_percent_of_the_mean_size": 19.4, "mean_absolute_difference_in_changes_between_members_as_percent_of_their_mean_size": 17.1}}}]}